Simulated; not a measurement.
{"formula": "C14H9CuNO5", "space_group": "P2_1", "property": "effective masses", "method": {"name": "r²SCAN+rVV10 without spin–orbit coupling or phonons, as the bare bands' conductivity masses, averaged over each edge's carriers at 300 K", "program": "The DFT code and BoltzTraP2 26.3.1"}, "notes": ["The layers lie in the bc plane.", "A carrier's mass is the harmonic mean over directions.", "The distance to the next band is the least at one k-point, among the states within 0.1 eV of the edge.", "A density-of-states mass is that of one band with both spins which would hold as many carriers.", "The moments are held in their order, which a real crystal may have lost at 300 K. Another order, even of nearly the same energy, can halve or double a heavy mass.", "Values are capped at 50 mₑ. A heavier mass is only rough, and the interpolation's noise can make it far too light.", "Coordinates of k are in the reciprocal axes of the conventional cell.", "The remaining notes are on the crystal's structure and ground state.", "r²SCAN binds monovalent Cu in oxides too weakly against divalent Cu and the metal, by about 0.1 eV for each Cu atom in our test against measurement. So it makes Cu₂O unstable against CuO and Cu, though the real one is stable.", "Without a U, the gap in r²SCAN+rVV10 of a compound with moments on an open d shell can be several times too narrow.", "r²SCAN+rVV10 can choose the wrong magnetic order, or give one to a crystal that really has none."], "caution": "Some of these results are doubtful; see the notes after them.", "values": {"electron_mass_mₑ": 34, "electron_masses_by_direction_mₑ": {"along b": 13, "at 3° from a": "over 50", "at 3° from the normal to the ab plane": "over 50"}, "electron_mass_within_layers_mₑ": 24, "electron_density_of_states_mass_mₑ": 7.3, "effective_density_of_conduction_states_at_300_K_per_cm3": 5e+20, "conduction_bottom_at": "zone-boundary point k = (0.5, 0, 0)", "distance_to_the_next_conduction_band_of_its_spin_eV": 0.0, "distance_to_the_conduction_bottom_of_the_other_spin_eV": 0.46, "hole_mass_mₑ": "over 50", "hole_masses_by_direction_mₑ": {"along b": 26, "along a": "over 50", "normal to the ab plane": "over 50"}, "hole_mass_within_layers_mₑ": "over 50", "hole_density_of_states_mass_mₑ": 14, "effective_density_of_valence_states_at_300_K_per_cm3": 1.3e+21, "valence_top_at": "near k = (0.48, 0.39, 0.08)", "distance_to_the_next_valence_band_of_its_spin_eV": 0.0, "distance_to_the_valence_top_of_the_other_spin_eV": 0.33}, "structure": {"cell": {"a": 8.053, "b": 5.285, "c": 13.422, "beta": 98.33}, "sites": [["N", "2a", 0.0916, 0.0047, 0.2306], ["H", "2a", -0.0179, 0.7266, 0.3062], ["H", "2a", 0.0454, 0.5309, 0.0346], ["H", "2a", 0.0561, 0.2339, 0.4104], ["H", "2a", 0.1425, 0.5993, 0.7348], ["H", "2a", 0.1772, 0.9656, 0.8537], ["H", "2a", 0.1735, 0.3325, 0.5845], ["H", "2a", 0.1836, 0.6502, 0.2764], ["H", "2a", 0.3402, 0.5432, 0.4305], ["H", "2a", 0.4446, 0.6349, 0.6103], ["Cu", "2a", 0.4519, 0.4124, 0.8669], ["C", "2a", 0.047, 0.6523, 0.7801], ["C", "2a", 0.0657, 0.8495, 0.847], ["C", "2a", 0.0578, 0.3844, 0.0916], ["C", "2a", 0.1089, 0.7982, 0.3046], ["C", "2a", 0.1419, 0.1005, 0.4526], ["C", "2a", 0.188, 0.8775, 0.4085], ["C", "2a", 0.1965, 0.2281, 0.098], ["C", "2a", 0.2055, 0.1556, 0.5517], ["C", "2a", 0.2213, 0.0372, 0.1736], ["C", "2a", 0.3009, 0.7142, 0.4651], ["C", "2a", 0.312, 0.987, 0.6099], ["C", "2a", 0.3092, 0.2459, 0.0205], ["C", "2a", 0.3605, 0.7655, 0.5654], ["C", "2a", 0.3749, 0.0434, 0.7187], ["O", "2a", 0.263, 0.388, 0.9455], ["O", "2a", 0.3302, 0.2624, 0.7487], ["O", "2a", 0.3447, 0.8911, 0.1932], ["O", "2a", 0.4411, 0.1152, 0.0247], ["O", "2a", 0.4587, 0.8853, 0.772]], "relaxed_in": "r²SCAN+rVV10", "starting_structure": "a measured one from the Crystallography Open Database"}, "ground_state": {"method": "r²SCAN+rVV10", "program": "dft", "energy_above_hull_meV_per_atom": 222, "magnetic_order": "ferromagnetic", "kind_of_order_is_decided_in_this_method": false}, "notes_on_the_results": {"notes": ["Electrons, whose edge lies at the zone-boundary point k = (0.5, 0, 0): 12.6 mₑ along b, 140 at 3° from a and 470 at 3° from the normal to the ab plane, with a harmonic mean of 33.7. Within the layers the mass runs from 12.6 mₑ along b to 460 along c, with a harmonic mean of 24.4, or 20.1 with the heavier counted as 50. Their density-of-states mass, that of one band with both spins which would hold as many carriers as all their valleys do, is 7.33 mₑ. At the edge's own wavevector, the next band of its spin lies 0.10 eV higher. Among the states within 0.1 eV of the edge, that vertical distance falls to zero. The other spin's edge lies about 0.46 eV higher.", "The valence band comes within 0.02 eV of its top at a point near k = (0.5, 0.39, −0.47) too.", "Holes, whose edge lies at a point near k = (0.48, 0.39, 0.08): 26.2 mₑ along b, 65 along a and over 3000 normal to the ab plane, with a harmonic mean of 56. Within the layers the mass runs from 26.2 mₑ along b to 1600 along c, with a harmonic mean of 51, or 34.4 with the heavier counted as 50. Their band comes within 0.02 eV of that edge at a point near k = (0.5, 0.39, −0.47). Their density-of-states mass, that of one band with both spins which would hold as many carriers as all their valleys do, is 14.0 mₑ. At the edge's own wavevector, the next band of its spin lies 0.02 eV lower. Among the states within 0.1 eV of the edge, that vertical distance falls to zero. The other spin's edge lies about 0.33 eV lower.", "HSE06 puts the conduction bottom near k = (0, 0.17, 0.5), so the electrons' masses may differ from these.", "HSE06 puts the valence top near k = (0.33, 0.33, 0), so the holes' masses may differ from these.", "The gap of these bands, 1.92 eV, is well under HSE06's, 3.83, but HSE06 can overstate the gaps of such compounds, so either may be the nearer.", "The remaining notes are on the crystal's structure and ground state.", "The magnetic order is undecided, since the lowest states are too close to rank with confidence."], "on_the_method": {"known_error": "We have no test on magnets or on bands as narrow as its electrons' and holes', whose masses depend strongly on the functional, and whose real carriers often hop as small polarons."}}, "run_times": {"this_property": ["r²SCAN+rVV10 single point with band energies, 5 runs (60 atoms, 72 k-points, spin-polarised): from 69 s (bands at 1 k-point) to 7.4 min (bands at 320 k-points) on 16 vCPUs (AMD EPYC), summing to 17 min.", "BoltzTraP2, band interpolation and Boltzmann transport (60 atoms, 9 bands, 43 irreducible k-points): 4 s on 4 vCPUs (AMD EPYC).", "Together these used 4.6 vCPU-hours."]}}